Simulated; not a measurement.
{"formula": "Ca2Rh4Ga3Ge", "space_group": "P-4m2", "property": "plasma frequency and Fermi velocity", "method": {"name": "r²SCAN", "program": "The DFT code and BoltzTraP2 26.3.1", "known_error": "In our tests on 28 metals, its plasma frequencies missed the measured ones by 13% in the median and were mostly too high, most of all in the magnets Fe and FeSn, at 1.7 and 2.6 times the measured."}, "notes": ["BoltzTraP2 interpolated the bands from 288 irreducible k-points. The sums over the Fermi surface are at 300 K, without spin–orbit coupling. The plasma frequency is Drude's, unscreened. All electrons are taken to have one mean free path λ, which isn't calculated. Correlations that make electrons heavier are left out."], "structure": {"cell": {"a": 4.327, "c": 9.646}, "sites": [["Ca", "2g", 0, 0.5, 0.2372], ["Rh", "1a", 0, 0, 0], ["Rh", "1b", 0.5, 0.5, 0], ["Rh", "2g", 0, 0.5, 0.6216], ["Ga", "1c", 0.5, 0.5, 0.5], ["Ga", "2g", 0, 0.5, 0.8775], ["Ge", "1d", 0, 0, 0.5]], "relaxed_in": "r²SCAN", "starting_structure": "a calculated one from the Alexandria database"}, "values": {"plasma_frequency_eV": 3.75, "rms_fermi_velocity_1e5_m_per_s": 5.08, "resistivity_times_mean_free_path_1e-16_ohm_m2": 18.6, "lowest_plasma_frequency_eV": 2.87, "highest_plasma_frequency_eV": 4.12, "resistivity_times_mean_free_path_along_best_axis_1e-16_ohm_m2": 15.8, "resistivity_times_mean_free_path_along_worst_axis_1e-16_ohm_m2": 28.8}, "ground_state": {"method": "r²SCAN", "program": "dft", "energy_above_hull_meV_per_atom": 51, "magnetic_order": "none"}, "notes_on_the_results": {"notes": ["The plasma frequency is 4.12 eV in the ab plane and 2.87 along c, with a root mean square of 3.75. On their own k-mesh, these sums have 0.38 states per eV and atom at the Fermi level.", "The resistivity times λ is 15.8 × 10⁻¹⁶ Ω m² in the ab plane and 28.8 along c, with a harmonic mean of 18.6."]}, "run_times": {"this_property": ["r²SCAN single point with band energies (10 atoms, 256 k-points, bands at 50 k-points): 31 s on 4 vCPUs (AMD EPYC).", "r²SCAN single point with band energies, 4 runs (10 atoms, 256 k-points): from 14 s (bands at 126 k-points) to 31 s (bands at 320 k-points) on 16 vCPUs (AMD EPYC), summing to 92 s.", "BoltzTraP2, band interpolation and Boltzmann transport, 3 runs (10 atoms, 8 bands): from 5 s (50 irreducible k-points) to 5 s (288 irreducible k-points) on 4 vCPUs (AMD EPYC), summing to 15 s.", "Together these used 28 vCPU-minutes."]}}